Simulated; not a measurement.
{"formula": "SrNpHfO6", "space_group": "P-31c", "property": "orbital make-up of the electronic states", "method": {"name": "r²SCAN+U (U = 1 eV on Np), with Löwdin's projections of the states", "program": "dft", "known_error": "We haven't tested it with a U on an f shell, and without a U another choice of orbitals often changes a share by 10 to 60% of itself, and typically moves a centre by 0.1 eV, or by 0.3 for an early metal's d and 0.7 for a metal's p."}, "notes": ["The DFT code projects the states on free atoms' orbitals, made orthogonal by Löwdin's method, and our own script averages over energy, so counts and shares are approximate.", "A shell's centre is the mean energy of the middle 80% of its filled states, over all its element's atoms, and its marks are the means around their 10% and 90% points. Its count includes its share of the bonds, so a formally empty shell has one too.", "What a shell has below the lowest energy that is counted, as in the 2s bands of N, O and F, is left out, so its count can be short.", "Energies are from the valence-band top, and states are counted down to −12 eV. A shell may have gaps between its marks, so its centre is a mean and needn't be a level. Weight in a distant band can pull a mark far out, and the centre too.", "The U lowers the filled states of the shell that it acts on and raises the empty ones, so these figures depend on its size.", "In reality the 5f states of Np are much changed by spin–orbit coupling and by correlation, which are left out, so their figures are only a rough guide.", "The shares of the highest filled and the lowest empty state are means over any states that are degenerate with them. Those within 0.3 eV can differ, since a flatter band nearby can outweigh that state.", "The rest of the states lies in shells that aren't named, such as most elements' outer s, or in no orbital, as between the atoms. Most metals' empty p shells aren't projected on, so their neighbours' counts and shares take in part of that weight.", "The empty d shell of Sr is projected on for the shares, and not for the counts.", "The d shells of Sr and Np are wide enough to take in part of the neighbours' states, so their weight in the filled states can be too high.", "These states are calculated without spin–orbit coupling, which would split Hf 5d.", "The remaining notes are on the crystal's structure and ground state.", "The ground state's moments on neptunium are the spins alone, without the orbital moments that spin–orbit coupling brings. The real moments on neptunium, and their order, may be quite different, or they may vanish.", "With spin–orbit coupling a gap in r²SCAN+U is usually too narrow, so it needn't be nearer the real one than the gap without.", "r²SCAN+U can choose the wrong magnetic order, or give one to a crystal that really has none."], "caution": "The crystal's structure or ground state is in some doubt; see the notes after the results.", "values": {"filled_shells": {"Np 6d": {"electrons_per_atom": 1.6, "centre_eV": -3.32, "lower_mark_eV": -4.0, "upper_mark_eV": -1.9}, "Np 5f": {"electrons_per_atom": 3.5, "centre_eV": -1.41, "lower_mark_eV": -2.9, "upper_mark_eV": -0.1}, "Hf 5d": {"electrons_per_atom": 1.7, "centre_eV": -2.91, "lower_mark_eV": -3.8, "upper_mark_eV": -1.3}, "O 2p": {"electrons_per_atom": 4.7, "centre_eV": -2.12, "lower_mark_eV": -3.7, "upper_mark_eV": -0.7}}, "shares_within_0.3_eV_of_the_valence_band_top_percent": {"Np 5f": 73, "O 2p": 25, "the rest": 1}, "shares_within_0.3_eV_of_the_conduction_band_bottom_percent": {"Np 5f": 84, "O 2p": 11, "Hf 5d": 3, "Sr 4d": 1, "the rest": 2}, "shares_of_the_highest_filled_state_percent": {"O 2p": 51, "Np 5f": 46, "the rest": 2}, "shares_of_the_lowest_empty_state_percent": {"Np 5f": 79, "O 2p": 11, "Hf 5d": 5, "Sr 4d": 1, "the rest": 4}, "other_spins_edge_below_the_valence_band_top_eV": 0.28, "other_spins_edge_above_the_conduction_band_bottom_eV": 0.13, "top_and_bottom_have_opposite_spins": false}, "structure": {"cell": {"a": 5.601, "c": 10.348}, "sites": [["Sr", "2b", 0, 0, 0], ["Np", "2c", "1/3", "2/3", 0.25], ["Hf", "2d", "2/3", "1/3", 0.25], ["O", "12i", 0.0026, 0.3724, 0.1449]], "relaxed_in": "r²SCAN+U (U = 1 eV on Np)", "starting_structure": "a calculated one from the Alexandria database"}, "ground_state": {"method": "r²SCAN+U", "program": "dft", "energy_above_hull_meV_per_atom": 85, "magnetic_order": "ferromagnetic", "kind_of_order_is_decided_in_this_method": false}, "notes_on_the_results": {"notes": ["The remaining notes are on the crystal's structure and ground state.", "The magnetic order is undecided, since the lowest states are too close to rank with confidence.", "The gap depends on the order: in r²SCAN+U and on the same k-points, another state, with opposed spins and no net moment, has a gap that is 0.10 eV wider.", "The electrons with a U may settle in several states, and this is the lowest that a search found in this cell."]}, "run_times": {"this_property": ["r²SCAN+U single point with density of states, 2 runs (18 atoms, 75 k-points, 864-point k-mesh for the density of states, spin-polarised): 59 to 95 s each on 16 vCPUs (Intel Xeon).", "Of these, the runs added for the analysis of the shells (methods run: r²SCAN+U) used 25 vCPU-minutes.", "Of these, the runs added for the analysis of the band edges (methods run: r²SCAN+U) used 16 vCPU-minutes.", "A calculation may also rest on runs that weren't added for it."]}}